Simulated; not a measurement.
{"material": "amorphous Co₇₃B₂₁Mo₆", "nominal_atomic_percent": {"B": 21.0, "Co": 73.0, "Mo": 6.0}, "how_its_cells_were_made": "The learned potential PET-OMat-S 1.0 cooled 4 melts of about 100 atoms (starting temperature 2500 to 2600 K) at 69 to 73 K/ps, with its pressure corrected to DFT's, to 45% of their starting temperature, and then to 300 K in a few ps. VASP, in r²SCAN at one k-point, with collinear spin from a ferromagnetic start, then relaxed each glass's atoms and volume at 0 K. So fast a quench leaves more disorder than a real glass has, and the composition may really crystallise or unmix.", "cell": "Number 2 of 4. One cell's values scatter about the glass's.", "atoms_in_the_cell": {"B": 21, "Co": 73, "Mo": 6}, "structure": {"method": "A learned potential's quench, relaxed in r²SCAN by VASP.", "cubic_cell_side_angstrom": 9.983, "positions_angstrom": {"B": [[5.46, 1.81, 3.89], [3.69, 3.74, 8.98], [0.84, 1.24, 5.24], [6.94, 9.44, 2.63], [6.58, 3.94, 2.95], [1.17, 5.6, 9.73], [9.67, 4.86, 2.77], [8.32, 7.11, 7.25], [2.49, 3.32, 1.86], [9.48, 2.58, 0.68], [7.8, 1.32, 5.93], [9.88, 3.87, 7.02], [8.05, 2.78, 3.27], [4.8, 5.83, 0.79], [3.72, 2.04, 6.62], [0.84, 8.6, 3.22], [1.64, 4.81, 6.57], [5.23, 8.9, 9.73], [9.2, 0.56, 4.85], [7.66, 5.73, 0.49], [2.03, 8.87, 0.54]], "Co": [[8.58, 7.45, 9.4], [9.84, 6.84, 3.19], [1.7, 5.06, 2.74], [9.21, 2.67, 5.16], [5.65, 8.89, 6.03], [6.98, 8.41, 8.05], [0.41, 4.91, 4.94], [7.72, 2.92, 7.35], [7.03, 9.44, 0.46], [7.72, 2.06, 9.76], [9.55, 0.87, 6.92], [6.35, 5.76, 2.12], [1.62, 6.92, 6.13], [3.7, 1.71, 2.88], [1.42, 2.66, 6.54], [9.87, 8.48, 7.42], [0.14, 8.86, 1.34], [5.16, 9.74, 3.89], [3.42, 4.04, 6.96], [4.73, 5.43, 8.62], [5.02, 0.24, 1.57], [3.91, 2.44, 0.6], [1.52, 4.05, 8.52], [0.9, 0.63, 3.35], [9.63, 6.07, 1.04], [3.2, 0.9, 5.04], [5.46, 8.03, 2.03], [6.87, 3.23, 4.91], [1.8, 7.06, 1.56], [5.55, 5.24, 4.38], [4.65, 7.41, 4.26], [7.0, 7.6, 3.89], [0.19, 2.14, 8.77], [9.14, 7.1, 5.38], [8.91, 9.89, 9.27], [3.64, 7.43, 0.13], [4.78, 7.82, 8.01], [0.06, 5.97, 7.58], [3.06, 5.2, 4.73], [8.21, 3.98, 1.63], [8.87, 9.05, 3.55], [4.42, 3.15, 4.95], [0.79, 3.97, 0.83], [4.43, 4.01, 2.53], [2.8, 1.95, 8.51], [4.38, 0.21, 7.57], [1.17, 9.98, 9.06], [8.24, 4.93, 6.25], [3.28, 8.63, 5.66], [0.92, 7.54, 9.36], [8.01, 5.31, 3.92], [5.23, 2.73, 7.94], [6.26, 2.15, 1.96], [7.96, 9.13, 5.87], [3.83, 6.3, 2.48], [2.53, 8.39, 7.89], [2.56, 6.1, 8.22], [5.83, 4.54, 6.61], [3.48, 9.98, 9.83], [6.16, 7.06, 9.95], [0.84, 9.05, 5.24], [5.57, 1.16, 9.52], [6.64, 6.76, 6.03], [7.11, 5.75, 8.23], [7.08, 0.68, 7.82], [7.34, 0.98, 4.0], [0.06, 2.92, 2.8], [1.93, 0.38, 6.93], [7.91, 7.63, 1.74], [3.05, 4.88, 0.51], [4.2, 6.35, 6.35], [5.7, 1.32, 5.89], [2.14, 7.22, 3.96]], "Mo": [[8.71, 0.94, 1.85], [8.87, 4.32, 9.13], [1.55, 1.38, 1.1], [2.03, 3.0, 4.19], [2.91, 9.21, 2.57], [6.03, 4.02, 0.22]]}}, "density": {"method": "The volume that VASP's r²SCAN gave after the learned potential's quench.", "known_error": "Against 31 measured amorphous metals it was 3% high on average, and its root-mean-square error in a change was 9%.", "g_per_cm3": 8.52}}